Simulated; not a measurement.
{"formula": "Mn2Al9", "space_group": "P2_1/c", "property": "surface energy and work function", "of": {"face": "(0 0 1)", "terminations": ["Al, with 3 Al at 0.52 Å beneath it as cut", "Mn, with Al at 0.79 Å beneath it as cut"]}, "method": {"name": "r²SCAN on a slab", "program": "dft", "known_error": "In our r²SCAN tests on four faces of Fe and Ni, work functions were 0.25 to 1.0 eV too low, and Fe's mean surface energy matched measurement; other magnets' are untested."}, "notes": ["The slab was started in the crystal's magnetic order, and no other was tried at the face.", "The surface stress is rough: in our test on one face of a metal, it went from 0.8 to 1.9 N/m with the mesh and the thickness.", "The moments are sizes, for each element's outermost atoms, however deep those lie. Each is within a sphere whose radius is about 0.4 of its atom's shortest bond, so a change in that bond at the face changes the value by that alone.", "The cut breaks 36.1 Al–Al (2.63 to 3.21 Å) and 16.9 Mn–Al (2.40 to 2.94 Å) bonds per nm², for the two new faces together.", "The slab's two sides differ, so its energy and stress are their means, and any pair of numbers is in the order of the terminations.", "The slab is bare and stoichiometric. A learned potential (PET-OMat) chose its cut and starting positions, from which r²SCAN relaxed it, with its middle held. A reconstruction may have been missed, and no other thickness was tried.", "The remaining notes are on the crystal's structure and ground state.", "r²SCAN can give a metal moments that are too large, or that the real one lacks, and can choose the wrong order."], "caution": "The crystal's structure or ground state is in some doubt; see the notes after the results.", "structure": {"cell": {"a": 6.347, "b": 6.541, "c": 8.338, "beta": 101.89}, "sites": [["Mn", "4e", 0.2881, 0.1106, 0.8746], ["Al", "2a", 0, 0, 0], ["Al", "4e", 0.0662, 0.6977, 0.2227], ["Al", "4e", 0.2145, 0.1123, 0.5633], ["Al", "4e", 0.3626, 0.7459, 0.4909], ["Al", "4e", 0.3925, 0.0568, 0.2327]], "relaxed_in": "r²SCAN", "starting_structure": "a guess, made by putting other elements into another crystal's structure, and relaxing or resizing it with learned potentials", "slab": {"atoms": 44, "thickness_A": 16.3, "surface_cell": {"a": 6.35, "b": 6.54, "gamma": 90.0}}}, "values": {"mean_surface_energy_J_per_m2": 1.21, "work_function_eV": [4.04, 4.02], "mean_tensile_surface_stress_averaged_over_directions_N_per_m": 1.7, "outer_atoms_move_out_from_slab_middle_A": [{"Al": -0.47}, {"Mn": 0.04}], "moment_within_spheres_of_topmost_atoms_μB": [{"Mn": 1.39}, {"Mn": 3.66}], "their_moment_within_spheres_in_the_crystal_μB": [{"Mn": 2.04}, {"Mn": 2.04}]}, "ground_state": {"method": "r²SCAN", "program": "dft", "energy_above_hull_meV_per_atom": 97, "magnetic_order": "antiferromagnetic"}, "notes_on_the_results": {"notes": ["Another cut of this face gives 1.24 J/m², as the mean of its two sides.", "The remaining notes are on the crystal's structure and ground state.", "The crystal's relaxation moved far from the starting structure."]}, "run_times": {"this_property": ["The learned potential PET-OMat, first guess at the structure, which DFT may not use (22 atoms): 10 s on 4 vCPUs (Intel Xeon).", "The learned potential PET-OMat, screening and relaxations of candidate slabs, 4 runs: from 98 s (at most 200 atoms, 1 face) to 4.8 min (at most 96 atoms, 12 faces) on 16 vCPUs, summing to 10 min.", "r²SCAN relaxation in a fixed cell, 6 runs (spin-polarised, cell with vacuum): from 2.3 min (44 atoms, 36 k-points, 5 steps) to 6.0 min (88 atoms, 15 k-points, 13 steps) on 16 vCPUs, summing to 23 min.", "r²SCAN single point, 11 runs (spin-polarised): from 71 s (22 atoms, 648 k-points) to 19 min (88 atoms, 45 k-points, cell with vacuum) on 16 vCPUs, summing to 53 min.", "Together these used 23 vCPU-hours.", "These runs were for 6 cuts of its faces together."]}}